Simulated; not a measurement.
{"formula": "CdO", "space_group": "Fm-3m", "property": "a calculation that gave no result", "of": {"calculation": "band gap's change with temperature"}, "method": {"name": "the non-adiabatic theory of Allen, Heine and Cardona, with r²SCAN's electrons and harmonic phonons from displaced atoms in a supercell", "program": "dft"}, "notes": ["The remaining notes are on the crystal's structure and ground state.", "The gap of an oxide of Zn, Cd, In or tetravalent Sn in r²SCAN is often half the real one."], "caution": "The crystal's structure or ground state is in some doubt; see the notes after the results.", "structure": {"cell": {"a": 4.706}, "sites": [["Cd", "4a", 0, 0, 0], ["O", "4b", 0.5, 0.5, 0.5]], "relaxed_in": "r²SCAN", "starting_structure": "a measured one from the Crystallography Open Database"}, "ground_state": {"method": "r²SCAN", "program": "dft", "energy_above_hull_meV_per_atom": 0, "magnetic_order": "none"}, "notes_on_the_results": {"notes": ["The long polar waves need the crystal's Born charges, which couldn't be had. In r²SCAN the crystal has no gap, or almost none, and so no permittivity.", "The remaining notes are on the crystal's structure and ground state.", "Learned potentials relaxed some other structures of this formula and put them higher, and DFT didn't calculate them, so one may still be lower."]}, "run_times": {"this_calculation": ["r²SCAN single point, 8 runs (2 atoms): from 1 s (10×10×10 k-mesh) to 4 s (20×20×20 k-mesh) on 4 vCPUs, summing to 17 s.", "The learned potential PET-OMAD, relaxation, and quasi-harmonic phonons in supercells (2-atom unit cell): 34 s on 4 vCPUs (AMD EPYC).", "r²SCAN single point with band energies, 7 runs (2 atoms, 12×12×12 k-mesh, bands at 256 k-points): 2 to 3 s each on 4 vCPUs, summing to 17 s.", "The learned potential PET-MAD, relaxation, and quasi-harmonic phonons in supercells (2-atom unit cell): 43 s on 4 vCPUs (AMD EPYC).", "Together these used 7.4 vCPU-minutes."]}}